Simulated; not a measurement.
{"formula": "Zr2Ga", "space_group": "I4/mcm", "property": "relaxed structure and ground state", "method": {"name": "HSEsol", "program": "dft", "in_general": "The crystal is relaxed with density functional theory in a plane-wave PAW code, using HSEsol, a hybrid of PBEsol with a quarter of exact exchange at short range, with spin. DFT starts from a learned potential's guess (PET-MAD or PET-OMat) where that lies near the starting structure, and from the starting structure too where the guess goes far. A few collinear magnetic orders are tried wherever a moment survives, and the relaxation keeps the starting symmetry unless such an order lowers it. All this is at 0 K, for perfectly ordered crystals, without zero-point energy, spin–orbit coupling, a Hubbard U or long-range dispersion forces. Here r²SCAN relaxes each crystal first and searches its magnetic orders. HSEsol then relaxes it again on a coarser k-mesh, and its energy is corrected to the usual mesh by the change that r²SCAN shows between the two. In HSE06, where we tested it, that leaves an error of about 2 meV per atom in an insulator, and up to 20 in a metal. Where both functionals give a crystal no moments and a gap of over 0.15 eV, and r²SCAN shows that the coarser mesh displaces its structure, that is corrected in the same way.", "caveats": ["HSEsol keeps HSE06's screening length, which HSE06's authors chose partly by its agreement with 13 solids' measured band gaps."]}, "notes": ["HSEsol began from r²SCAN's result, and ran on a coarser k-mesh. Its energy is corrected to the usual mesh by the change that r²SCAN shows between the two, which in a metal leaves it uncertain by 5 to 20 meV per atom."], "structure": {"cell": {"a": 6.644, "c": 5.39}, "sites": [["Zr", "8h", 0.1534, 0.6534, 0], ["Ga", "4a", 0, 0, 0.25]], "relaxed_in": "HSEsol", "starting_structure": "a measured one from the Crystallography Open Database", "before_relaxation": {"space_group": "I4/mcm", "cell": {"a": 6.708, "c": 5.437}, "sites": [["Zr", "8h", 0.1543, 0.6543, 0], ["Ga", "4a", 0, 0, 0.25]]}}, "values": {"volume_Å3_per_atom": 19.83, "density_g_per_cm3": 7.04, "formation_energy_eV_per_atom": -0.54, "band_gap_eV": 0.0, "magnetic_order": "none"}, "measured": ["Measured at an unlisted temperature: a = 6.708 Å and c = 5.437 Å (Havinga et al., Journal of the Less-Common Metals 27, 169, 1972; COD 1524521). The relaxed volume is 2.8% smaller. In the measured cell, the relaxed fractional coordinates put every atom within 0.01 Å of its measured place."], "notes_on_the_results": {"notes": ["Relaxed Zr₂Ga: space group I4/mcm, 6 atoms in the primitive cell, 19.83 Å³ per atom, 7.04 g/cm³", "Neighbours: Zr has 4 Ga at 2.86 Å and 11 Zr (1 at 2.88 and 10 at 3.25 to 3.56 Å). Ga has 2 Ga at 2.70 Å and 8 Zr at 2.86 Å.", "Formation energy: −0.540 eV per atom, from ω-Zr (space group P6/mmm; HSEsol puts this form 12 meV per atom lower than hcp Zr) and α-Ga (space group Cmce).", "Magnetism: no moments. No lower state with moments came from a search in r²SCAN.", "r²SCAN had relaxed the crystal to 20.35 Å³ per atom.", "Band gap (HSEsol): none, so it is a metal."]}, "run_times": {"this_calculation": ["r²SCAN single point, 13 runs: from 3 s (6 atoms, 256 k-points, light settings) to 25 s (6 atoms, 256 k-points, spin-polarised, light settings) on 4 vCPUs, summing to 2.1 min.", "r²SCAN relaxation (6 atoms, 7×7×7 k-mesh, 7 steps): 12 s on 4 vCPUs (AMD EPYC).", "r²SCAN relaxation (6 atoms, 9×9×9 k-mesh, 4 steps): 7 s on 16 vCPUs (AMD EPYC).", "HSEsol relaxation (6 atoms, 5×5×5 k-mesh, 5 steps): 75 s on 16 vCPUs (Intel Xeon).", "Together these used 31 vCPU-minutes."]}}